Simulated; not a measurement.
{"material": "Ru on BAs(001)", "family": "semiconductors under one contact", "design": {"semiconductor": "BAs", "face": "(001)", "contact": "Ru"}, "name": "Ru on BAs(001)", "semiconductor": "BAs", "semiconductor_face": "(001)", "contact": "Ru", "contact_structure": "hcp", "contact_space_group": "P6_3/mmc", "spin": "none, so any magnetic order is left out", "terminating_element": null, "segregated_element": null, "method": "Periodic cells of alternating semiconductor and contact, each with two interfaces and its own orientation of the contact, which takes the strain. The learned potential PET-MAD chose each cell's endings and arrangement. Our DFT code then relaxed all but the semiconductor's middle in r²SCAN (PAW, 480 eV). A barrier joins r²SCAN's Fermi level to the bulk's HSE06 band edges through the electrostatic potential in that middle, with spin–orbit coupling in the valence edge. It and the interface energy are means of the cell's two interfaces. The interface energy is against the bulk semiconductor and the strained contact, whose strain energy is the learned potential's, at the chemical potentials given, which are in the middle of any range that is left free, and against the pure element for any added atoms. That with no reservoir has each cell at the potentials that favour it least, of those that the two crystals allow. A relaxation has settled once its forces are under 0.12 eV/Å and the next step promises under 0.03 eV, or once they are under 0.35 eV/Å and two steps have gained under 0.03 eV.", "check_against_measurements": {"summary": "The calculated electron barriers were compared with 84 published values, for cleanly laid metals and a few silicides on 16 semiconductors, and their difference between two semiconductors under one contact was 0.42 eV off (root mean square), or 0.38 eV without two partly finished cases. Diamond, SiC, GaN and ZnO were then set aside, as their barriers had been 0.6 to 1.2 eV off in separate checks of changing the contact, and on the other eleven it was 0.30 eV off, against 0.58 eV for predicting none, with barriers that were 0.16 eV too low on average, and nearly 0.4 eV on ZnS, ZnTe and CdTe. The difference between two contacts on one III–V crystal was worse than predicting none, and so was that between two nitrides or other such compounds on Si or Ge. On Ge, counting a later comparison, six of the seven contacts that were calculated under 0.35 eV measure 0.49 to 0.60. The ordered alloys, InAs, GaSb, AlSb, AlP, BP, BAs, BeTe, CdSe, the polar faces of CdS, compound contacts on any of these but Si and Ge, hole barriers, interface energies and the effect of changing the face are unchecked.", "properties": {"electron barrier": {"bar": "missed, with an error in a change of 0.42 eV, against a bar of 0.40 and 1.50 for predicting no change, once two partly finished cases are counted", "least_change_taken_as_resolved": "0.45 eV"}}, "failed": {"a barrier's change between two contacts on one III–V crystal": "an error in a change of 0.22 eV, against a bar of 0.40 and 0.17 for predicting no change", "a barrier's change between two nitrides or other such compounds on Si or Ge": "an error in a change of 0.36 eV, against a bar of 0.40 and 0.26 for predicting no change"}}, "notes": ["arsenic's chemical potential is against its layers as r²SCAN relaxed them, which lie much further apart than in grey arsenic", "every interface is clean and at 0 K; the search lets the outer 3 to 4 Å of each crystal mix, which for a reactive metal can take up most or all of the contact, as that may be only 11 Å thick", "the search is short and can miss the lowest arrangement, and the barriers have no image lowering or band bending", "the k-mesh is shifted to leave out the zone's centre, so states at a band's very edge aren't sampled; a negative barrier means that the Fermi level lies in the band, and its size is rough", "VASP supplied the band edges' small steps from the k-mesh to the true extrema, and the spin–orbit shift"], "caution": "Some of these results are doubtful; see the notes after them.", "electron_barrier_eV": 1.28, "hole_barrier_eV": 0.48, "hse06_band_gap_eV": 1.76, "interface_energy_J_per_m2": 1.31, "interface_energy_with_no_reservoir_J_per_m2": 1.38, "values_are": "means over the cells", "cells_without_a_result": 0, "barrier_standard_error_eV": 0.1, "barrier_standard_error_is": "from the 0.14 eV by which such a contact's cells usually scatter", "chemical_potentials_against_the_elements_eV": {"B": -0.1, "As": -0.1, "Ru": 0.0}, "cells": [{"contact_face": "(0001)", "contact_strains_percent": [6.2, 2.2], "area_angstrom2": 68.7, "formula": "As54B48Ru80", "electron_barrier_eV": 1.3, "hole_barrier_eV": 0.46, "interface_energy_J_per_m2": 1.17, "k_mesh": [4, 4, 1], "largest_force_eV_per_angstrom": 0.106, "relaxation_settled": true, "thickest_mixed_layer_angstrom": 0.0, "contact_atoms": 80, "contact_atoms_over_3.6_angstrom_from_the_semiconductors": 60, "structure_from_the_learned_potential": {"lattice_angstrom": [[3.384, 6.769, 0.0], [-6.769, 6.769, 0.0], [-0.769, 4.836, 37.758]], "species": ["Ru", "Ru", "Ru", "Ru", "Ru", "Ru", "Ru", "Ru", "Ru", "Ru", "Ru", "Ru", "Ru", "Ru", "Ru", "Ru", "Ru", "Ru", "Ru", "Ru", "As", "As", "As", "As", "As", "As", "B", "B", "B", "B", "B", "B", "As", "As", "As", "As", "As", "As", "B", "B", "B", "B", "B", "B", "As", "As", "As", "As", "As", "As", "B", "B", "B", "B", "B", "B", "As", "As", "As", "As", "As", "As", "B", "B", "B", "B", "B", "B", "As", "As", "As", "As", "As", "As", "B", "B", "B", "B", "B", "B", "As", "As", "As", "As", "As", "As", "B", "B", "B", "B", "B", "B", "As", "As", "As", "As", "As", "As", "B", "B", "B", "B", "B", "B", "As", "As", "As", "As", "As", "As", "B", "B", "B", "B", "B", "B", "As", "As", "As", "As", "As", "As", "Ru", "Ru", "Ru", "Ru", "Ru", "Ru", "Ru", "Ru", "Ru", "Ru", "Ru", "Ru", "Ru", "Ru", "Ru", "Ru", "Ru", "Ru", "Ru", "Ru", "Ru", "Ru", "Ru", "Ru", "Ru", "Ru", "Ru", "Ru", "Ru", "Ru", "Ru", "Ru", "Ru", "Ru", "Ru", "Ru", "Ru", "Ru", "Ru", "Ru", "Ru", "Ru", "Ru", "Ru", "Ru", "Ru", "Ru", "Ru", "Ru", "Ru", "Ru", "Ru", "Ru", "Ru", "Ru", "Ru", "Ru", "Ru", "Ru", "Ru"], "cartesian_positions_angstrom": [[-3.958, 10.727, -13.114], [-0.574, 7.342, -13.114], [-3.308, 7.987, -13.069], [0.076, 4.602, -13.069], [2.195, 6.668, -13.061], [-1.19, 10.052, -13.061], [-2.641, 5.281, -13.009], [0.743, 1.896, -13.009], [-1.89, 2.64, -12.989], [-5.275, 6.024, -12.989], [0.912, 7.76, -11.083], [-2.472, 11.144, -11.082], [1.653, 5.071, -11.083], [-1.732, 8.455, -11.082], [-4.389, 9.21, -11.069], [-1.005, 5.826, -11.069], [-3.706, 6.497, -10.859], [-0.321, 3.112, -10.859], [-3.185, 3.608, -10.835], [-6.569, 6.992, -10.835], [-3.425, 8.25, -9.039], [-0.041, 4.866, -9.039], [0.049, 8.663, -8.994], [-3.335, 12.048, -8.993], [-3.388, 5.078, -8.918], [-0.004, 1.693, -8.918], [-1.691, 8.459, -7.836], [1.694, 5.075, -7.836], [-1.692, 5.061, -7.747], [-5.076, 8.446, -7.748], [-1.688, 1.713, -7.725], [-5.072, 5.098, -7.725], [-1.665, 6.776, -6.602], [-5.049, 10.16, -6.602], [1.664, 6.761, -6.597], [-1.72, 10.146, -6.597], [-1.689, 3.39, -6.541], [-5.074, 6.774, -6.541], [-6.786, 6.766, -5.385], [0.019, 3.392, -5.385], [-0.001, 6.77, -5.379], [-3.402, 3.382, -5.385], [-3.366, 6.776, -5.385], [-3.386, 10.154, -5.379], [0.0, 1.695, -4.191], [0.004, 5.08, -4.187], [-0.002, 8.462, -4.187], [-3.384, 5.079, -4.191], [-3.381, 8.464, -4.187], [-3.387, 11.846, -4.187], [-5.077, 5.077, -2.992], [-5.077, 8.461, -2.992], [1.692, 5.077, -2.992], [-1.692, 1.692, -2.992], [-1.692, 5.077, -2.992], [-1.692, 8.461, -2.992], [-5.077, 6.769, -1.795], [-5.077, 10.154, -1.795], [1.692, 6.769, -1.795], [-1.692, 3.384, -1.795], [-1.692, 6.769, -1.795], [-1.692, 10.154, -1.795], [-3.384, 3.384, -0.598], [-3.384, 6.769, -0.598], [-3.384, 10.154, -0.598], [-6.769, 6.769, -0.598], [0.0, 3.384, -0.598], [0.0, 6.769, -0.598], [-3.384, 5.077, 0.598], [-3.384, 8.461, 0.598], [-3.384, 11.846, 0.598], [0.0, 1.692, 0.598], [0.0, 5.077, 0.598], [0.0, 8.461, 0.598], [-1.692, 1.692, 1.795], [-1.692, 5.077, 1.795], [-1.692, 8.461, 1.795], [-5.077, 5.077, 1.795], [-5.077, 8.461, 1.795], [1.692, 5.077, 1.795], [-1.692, 3.384, 2.992], [-1.692, 6.769, 2.992], [-1.692, 10.154, 2.992], [-5.077, 6.769, 2.992], [-5.077, 10.154, 2.992], [1.692, 6.769, 2.992], [-6.767, 6.766, 4.188], [-0.004, 3.383, 4.188], [-0.0, 6.768, 4.184], [-3.382, 3.382, 4.188], [-3.388, 6.769, 4.188], [-3.385, 10.152, 4.184], [-0.001, 1.69, 5.386], [0.0, 5.079, 5.381], [-0.001, 8.457, 5.381], [-3.385, 5.075, 5.385], [-3.384, 8.464, 5.382], [-3.386, 11.842, 5.382], [1.691, 5.072, 6.574], [-1.693, 8.458, 6.574], [-1.688, 5.094, 6.578], [-5.073, 8.477, 6.578], [1.686, 8.441, 6.58], [-1.698, 11.826, 6.58], [-1.689, 3.386, 7.733], [-5.074, 6.77, 7.734], [1.68, 6.738, 7.792], [-1.704, 10.124, 7.793], [-1.686, 6.792, 7.796], [1.698, 3.406, 7.796], [-6.752, 6.769, 8.917], [-3.367, 3.384, 8.917], [-0.018, 3.38, 8.94], [-3.402, 6.764, 8.94], [-3.39, 10.149, 9.032], [-0.005, 6.764, 9.032], [-0.001, 1.683, 10.108], [-3.386, 5.068, 10.108], [0.198, 8.508, 10.182], [-3.186, 11.893, 10.182], [-0.213, 5.028, 10.231], [-3.598, 8.412, 10.231], [-4.861, 5.266, 12.023], [-1.476, 1.882, 12.023], [-1.967, 4.747, 12.048], [-5.352, 8.132, 12.048], [-3.393, 10.109, 12.273], [-0.009, 6.725, 12.273], [0.751, 4.066, 12.261], [-2.634, 7.45, 12.261], [-0.708, 9.368, 12.269], [2.677, 5.984, 12.27], [-2.442, 3.181, 14.177], [-5.826, 6.566, 14.177], [-3.187, 5.814, 14.198], [0.198, 2.43, 14.198], [-1.793, 10.652, 14.249], [1.591, 7.267, 14.249], [-3.864, 8.534, 14.259], [-0.479, 5.15, 14.259], [-4.501, 11.271, 14.304], [-1.116, 7.888, 14.304], [-4.713, 5.428, 16.336], [-5.423, 8.099, 16.334], [-1.328, 2.043, 16.336], [-3.348, 10.128, 16.351], [0.665, 4.008, 16.339], [-2.038, 4.714, 16.333], [2.761, 6.121, 16.337], [0.036, 6.744, 16.351], [-2.72, 7.392, 16.339], [-0.624, 9.505, 16.337], [-5.851, 6.548, 18.444], [0.225, 2.473, 18.44], [-2.466, 3.164, 18.444], [-4.506, 11.29, 18.404], [-0.455, 5.176, 18.419], [-3.159, 5.857, 18.439], [1.603, 7.236, 18.428], [-1.122, 7.905, 18.404], [-3.839, 8.561, 18.419], [-1.782, 10.62, 18.428], [-4.711, 5.403, 20.543], [-5.382, 8.127, 20.528], [-1.327, 2.019, 20.543], [-3.372, 10.141, 20.499], [0.707, 4.06, 20.508], [-1.998, 4.742, 20.529], [2.716, 6.07, 20.518], [0.013, 6.757, 20.499], [-2.678, 7.445, 20.509], [-0.668, 9.455, 20.518], [-5.874, 6.558, 22.596], [0.275, 2.52, 22.612], [-2.49, 3.173, 22.596], [-4.511, 11.261, 22.612], [-0.414, 5.204, 22.61], [-3.11, 5.904, 22.612], [1.547, 7.188, 22.604], [-1.127, 7.877, 22.612], [-3.799, 8.588, 22.61], [-1.837, 10.572, 22.603]]}, "structure_relaxed_in_r2scan": {"lattice_angstrom": [[3.384, 6.769, 0.0], [-6.769, 6.769, 0.0], [-0.77, 4.838, 37.691]], "species": ["Ru", "Ru", "Ru", "Ru", "Ru", "Ru", "Ru", "Ru", "Ru", "Ru", "Ru", "Ru", "Ru", "Ru", "Ru", "Ru", "Ru", "Ru", "Ru", "Ru", "As", "As", "As", "As", "As", "As", "B", "B", "B", "B", "B", "B", "As", "As", "As", "As", "As", "As", "B", "B", "B", "B", "B", "B", "As", "As", "As", "As", "As", "As", "B", "B", "B", "B", "B", "B", "As", "As", "As", "As", "As", "As", "B", "B", "B", "B", "B", "B", "As", "As", "As", "As", "As", "As", "B", "B", "B", "B", "B", "B", "As", "As", "As", "As", "As", "As", "B", "B", "B", "B", "B", "B", "As", "As", "As", "As", "As", "As", "B", "B", "B", "B", "B", "B", "As", "As", "As", "As", "As", "As", "B", "B", "B", "B", "B", "B", "As", "As", "As", "As", "As", "As", "Ru", "Ru", "Ru", "Ru", "Ru", "Ru", "Ru", "Ru", "Ru", "Ru", "Ru", "Ru", "Ru", "Ru", "Ru", "Ru", "Ru", "Ru", "Ru", "Ru", "Ru", "Ru", "Ru", "Ru", "Ru", "Ru", "Ru", "Ru", "Ru", "Ru", "Ru", "Ru", "Ru", "Ru", "Ru", "Ru", "Ru", "Ru", "Ru", "Ru", "Ru", "Ru", "Ru", "Ru", "Ru", "Ru", "Ru", "Ru", "Ru", "Ru", "Ru", "Ru", "Ru", "Ru", "Ru", "Ru", "Ru", "Ru", "Ru", "Ru"], "cartesian_positions_angstrom": [[-3.966, 10.709, -13.103], [-0.582, 7.324, -13.103], [-3.301, 8.011, -13.072], [0.084, 4.626, -13.072], [2.171, 6.661, -13.054], [-1.214, 10.045, -13.054], [-2.624, 5.287, -13.016], [0.761, 1.902, -13.016], [-1.888, 2.631, -12.984], [-5.272, 6.015, -12.984], [0.919, 7.774, -11.1], [-2.466, 11.159, -11.099], [1.688, 5.042, -11.085], [-1.696, 8.426, -11.085], [-4.354, 9.187, -11.078], [-0.969, 5.803, -11.078], [-3.66, 6.516, -10.854], [-0.276, 3.131, -10.854], [-3.179, 3.6, -10.852], [-6.564, 6.984, -10.852], [-3.452, 8.271, -9.012], [-0.068, 4.886, -9.012], [0.061, 8.664, -8.996], [-3.324, 12.049, -8.996], [-3.386, 5.082, -8.918], [-0.002, 1.698, -8.918], [-1.696, 8.46, -7.859], [1.688, 5.076, -7.858], [-1.701, 5.055, -7.737], [-5.085, 8.44, -7.737], [-1.684, 1.714, -7.732], [-5.069, 5.099, -7.732], [-1.668, 6.779, -6.601], [-5.053, 10.163, -6.601], [1.662, 6.761, -6.602], [-1.722, 10.146, -6.601], [-1.693, 3.386, -6.532], [-5.078, 6.77, -6.532], [-6.789, 6.758, -5.382], [0.016, 3.395, -5.38], [-0.002, 6.769, -5.379], [-3.404, 3.374, -5.382], [-3.368, 6.779, -5.38], [-3.387, 10.153, -5.379], [-0.001, 1.692, -4.192], [0.003, 5.079, -4.183], [-0.004, 8.459, -4.184], [-3.385, 5.077, -4.192], [-3.382, 8.464, -4.183], [-3.388, 11.843, -4.184], [-5.077, 5.077, -2.992], [-5.077, 8.461, -2.992], [1.692, 5.077, -2.992], [-1.692, 1.692, -2.992], [-1.692, 5.077, -2.992], [-1.692, 8.461, -2.992], [-5.077, 6.769, -1.795], [-5.077, 10.154, -1.795], [1.692, 6.769, -1.795], [-1.692, 3.384, -1.795], [-1.692, 6.769, -1.795], [-1.692, 10.154, -1.795], [-3.384, 3.384, -0.598], [-3.384, 6.769, -0.598], [-3.384, 10.154, -0.598], [-6.769, 6.769, -0.598], [0.0, 3.384, -0.598], [0.0, 6.769, -0.598], [-3.384, 5.077, 0.598], [-3.384, 8.461, 0.598], [-3.384, 11.846, 0.598], [0.0, 1.692, 0.598], [0.0, 5.077, 0.598], [0.0, 8.461, 0.598], [-1.692, 1.692, 1.795], [-1.692, 5.077, 1.795], [-1.692, 8.461, 1.795], [-5.077, 5.077, 1.795], [-5.077, 8.461, 1.795], [1.692, 5.077, 1.795], [-1.692, 3.384, 2.992], [-1.692, 6.769, 2.992], [-1.692, 10.154, 2.992], [-5.077, 6.769, 2.992], [-5.077, 10.154, 2.992], [1.692, 6.769, 2.992], [-6.765, 6.768, 4.189], [-0.004, 3.383, 4.189], [0.0, 6.768, 4.183], [-3.381, 3.384, 4.189], [-3.388, 6.768, 4.189], [-3.384, 10.153, 4.183], [0.001, 1.691, 5.39], [0.004, 5.08, 5.381], [-0.0, 8.456, 5.381], [-3.383, 5.076, 5.39], [-3.381, 8.464, 5.381], [-3.385, 11.841, 5.381], [1.694, 5.075, 6.578], [-1.69, 8.46, 6.578], [-1.68, 5.095, 6.579], [-5.065, 8.48, 6.578], [1.683, 8.44, 6.58], [-1.702, 11.825, 6.58], [-1.689, 3.384, 7.729], [-5.074, 6.768, 7.729], [1.686, 6.74, 7.802], [-1.699, 10.124, 7.802], [-1.681, 6.794, 7.802], [1.704, 3.409, 7.802], [-6.744, 6.78, 8.931], [-3.359, 3.396, 8.931], [-0.021, 3.376, 8.937], [-3.406, 6.76, 8.937], [-3.383, 10.151, 9.062], [0.002, 6.766, 9.062], [0.007, 1.692, 10.12], [-3.378, 5.077, 10.12], [0.205, 8.529, 10.198], [-3.18, 11.913, 10.198], [-0.191, 5.006, 10.216], [-3.576, 8.391, 10.216], [-4.86, 5.291, 12.055], [-1.475, 1.906, 12.055], [-1.948, 4.795, 12.059], [-5.332, 8.179, 12.058], [-3.42, 10.146, 12.278], [-0.035, 6.762, 12.278], [0.732, 4.114, 12.282], [-2.652, 7.499, 12.282], [-0.696, 9.38, 12.3], [2.689, 5.995, 12.3], [-2.46, 3.184, 14.189], [-5.844, 6.57, 14.189], [-3.183, 5.838, 14.222], [0.202, 2.453, 14.222], [-1.802, 10.63, 14.251], [1.582, 7.245, 14.251], [-3.842, 8.545, 14.278], [-0.457, 5.161, 14.278], [-4.518, 11.262, 14.312], [-1.133, 7.879, 14.312], [-4.724, 5.43, 16.31], [-5.43, 8.112, 16.311], [-1.339, 2.045, 16.31], [-3.368, 10.136, 16.324], [0.656, 4.02, 16.338], [-2.045, 4.728, 16.311], [2.745, 6.112, 16.319], [0.017, 6.751, 16.325], [-2.728, 7.404, 16.337], [-0.639, 9.497, 16.32], [-5.857, 6.542, 18.406], [0.226, 2.467, 18.412], [-2.473, 3.158, 18.406], [-4.507, 11.285, 18.392], [-0.454, 5.182, 18.402], [-3.158, 5.852, 18.412], [1.595, 7.226, 18.386], [-1.123, 7.9, 18.392], [-3.838, 8.566, 18.401], [-1.79, 10.61, 18.386], [-4.728, 5.399, 20.504], [-5.399, 8.116, 20.5], [-1.344, 2.015, 20.505], [-3.378, 10.136, 20.478], [0.69, 4.054, 20.495], [-2.015, 4.732, 20.5], [2.713, 6.073, 20.493], [0.007, 6.752, 20.478], [-2.694, 7.438, 20.495], [-0.671, 9.458, 20.493], [-5.869, 6.545, 22.569], [0.266, 2.507, 22.578], [-2.485, 3.161, 22.569], [-4.501, 11.258, 22.585], [-0.414, 5.193, 22.589], [-3.119, 5.891, 22.578], [1.562, 7.188, 22.553], [-1.117, 7.874, 22.585], [-3.798, 8.577, 22.589], [-1.823, 10.572, 22.553]]}}, {"contact_face": "(0001)", "contact_strains_percent": [4.9, -5.9], "area_angstrom2": 68.7, "formula": "As54B48Ru88", "electron_barrier_eV": 1.27, "hole_barrier_eV": 0.49, "interface_energy_J_per_m2": 1.45, "k_mesh": [4, 4, 1], "largest_force_eV_per_angstrom": 0.045, "relaxation_settled": true, "thickest_mixed_layer_angstrom": 0.0, "contact_atoms": 88, "contact_atoms_over_3.6_angstrom_from_the_semiconductors": 66, "structure_from_the_learned_potential": {"lattice_angstrom": [[6.769, 0.0, 0.0], [0.0, 10.154, 0.0], [-3.021, -1.581, 38.255]], "species": ["Ru", "Ru", "Ru", "Ru", "Ru", "Ru", "Ru", "Ru", "Ru", "Ru", "Ru", "Ru", "Ru", "Ru", "Ru", "Ru", "Ru", "Ru", "Ru", "Ru", "Ru", "Ru", "As", "As", "As", "As", "As", "As", "B", "B", "B", "B", "B", "B", "As", "As", "As", "As", "As", "As", "B", "B", "B", "B", "B", "B", "As", "As", "As", "As", "As", "As", "B", "B", "B", "B", "B", "B", "As", "As", "As", "As", "As", "As", "B", "B", "B", "B", "B", "B", "As", "As", "As", "As", "As", "As", "B", "B", "B", "B", "B", "B", "As", "As", "As", "As", "As", "As", "B", "B", "B", "B", "B", "B", "As", "As", "As", "As", "As", "As", "B", "B", "B", "B", "B", "B", "As", "As", "As", "As", "As", "As", "B", "B", "B", "B", "B", "B", "As", "As", "As", "As", "As", "As", "Ru", "Ru", "Ru", "Ru", "Ru", "Ru", "Ru", "Ru", "Ru", "Ru", "Ru", "Ru", "Ru", "Ru", "Ru", "Ru", "Ru", "Ru", "Ru", "Ru", "Ru", "Ru", "Ru", "Ru", "Ru", "Ru", "Ru", "Ru", "Ru", "Ru", "Ru", "Ru", "Ru", "Ru", "Ru", "Ru", "Ru", "Ru", "Ru", "Ru", "Ru", "Ru", "Ru", "Ru", "Ru", "Ru", "Ru", "Ru", "Ru", "Ru", "Ru", "Ru", "Ru", "Ru", "Ru", "Ru", "Ru", "Ru", "Ru", "Ru", "Ru", "Ru", "Ru", "Ru", "Ru", "Ru"], "cartesian_positions_angstrom": [[0.42, 7.55, -13.19], [4.126, 3.841, -13.188], [1.626, 2.961, -13.178], [3.498, 1.085, -13.162], [6.579, 4.753, -13.174], [2.268, 5.678, -13.167], [4.697, 6.563, -13.154], [6.002, 1.961, -13.144], [2.932, 8.441, -13.142], [1.026, 0.093, -13.115], [5.323, 9.44, -13.11], [1.99, 1.47, -11.163], [1.406, 8.62, -11.136], [5.083, 5.008, -11.148], [5.695, 7.864, -11.133], [4.47, 2.31, -11.126], [0.743, 6.013, -11.12], [2.655, 4.154, -11.106], [3.841, 9.812, -10.88], [6.403, 0.323, -10.837], [0.191, 3.282, -10.832], [3.275, 6.835, -10.83], [3.467, 1.449, -9.033], [6.679, 8.706, -9.009], [0.047, 4.974, -9.002], [3.347, 5.19, -8.981], [3.37, 8.406, -8.952], [0.018, 1.761, -8.931], [5.081, 5.074, -7.82], [1.645, 8.491, -7.796], [1.744, 1.66, -7.791], [5.096, 1.684, -7.735], [1.693, 5.078, -7.741], [5.052, 8.474, -7.732], [5.093, 6.762, -6.593], [5.061, 3.393, -6.592], [1.657, 6.786, -6.593], [1.732, 3.369, -6.592], [1.693, -0.0, -6.57], [5.074, 0.003, -6.539], [3.379, 0.005, -5.365], [3.392, 3.39, -5.372], [3.378, 6.776, -5.408], [0.004, -0.003, -5.367], [0.009, 3.377, -5.408], [-0.007, 6.768, -5.374], [3.385, 1.698, -4.18], [3.382, 5.088, -4.193], [3.385, 8.459, -4.188], [0.0, 1.696, -4.189], [0.004, 5.069, -4.194], [0.0, 8.458, -4.18], [5.077, 8.461, -2.992], [5.077, 1.692, -2.992], [5.077, 5.077, -2.992], [1.692, 8.461, -2.992], [1.692, 1.692, -2.992], [1.692, 5.077, -2.992], [5.077, 0.0, -1.795], [5.077, 3.384, -1.795], [5.077, 6.769, -1.795], [1.692, 0.0, -1.795], [1.692, 3.384, -1.795], [1.692, 6.769, -1.795], [0.0, 6.769, -0.598], [0.0, 0.0, -0.598], [0.0, 3.384, -0.598], [3.384, 6.769, -0.598], [3.384, 0.0, -0.598], [3.384, 3.384, -0.598], [0.0, 8.461, 0.598], [0.0, 1.692, 0.598], [0.0, 5.077, 0.598], [3.384, 8.461, 0.598], [3.384, 1.692, 0.598], [3.384, 5.077, 0.598], [1.692, 5.077, 1.795], [1.692, 8.461, 1.795], [1.692, 1.692, 1.795], [5.077, 5.077, 1.795], [5.077, 8.461, 1.795], [5.077, 1.692, 1.795], [1.692, 6.769, 2.992], [1.692, 0.0, 2.992], [1.692, 3.384, 2.992], [5.077, 6.769, 2.992], [5.077, 0.0, 2.992], [5.077, 3.384, 2.992], [3.382, 3.386, 4.188], [3.384, 6.767, 4.187], [3.385, -0.004, 4.188], [-0.0, 3.382, 4.187], [0.0, 6.765, 4.191], [-0.001, 0.001, 4.187], [3.382, 5.081, 5.386], [3.383, 8.456, 5.384], [3.385, 1.692, 5.378], [0.004, 5.068, 5.386], [-0.004, 8.464, 5.38], [0.001, 1.694, 5.385], [5.078, 5.072, 6.573], [1.686, 8.461, 6.574], [5.072, 1.696, 6.577], [1.698, 1.688, 6.576], [5.075, 8.456, 6.581], [1.693, 5.073, 6.594], [5.062, 0.004, 7.767], [5.073, 6.757, 7.772], [1.688, 10.15, 7.77], [1.661, 6.781, 7.78], [5.088, 3.388, 7.777], [1.728, 3.368, 7.785], [3.367, 6.768, 8.918], [0.023, 3.379, 8.932], [6.765, 0.009, 8.94], [3.364, 10.142, 8.973], [3.428, 3.375, 9.017], [6.739, 6.771, 9.018], [0.012, 1.703, 10.113], [3.373, 8.431, 10.127], [3.314, 5.118, 10.156], [0.092, 5.035, 10.189], [6.585, 8.51, 10.214], [3.512, 1.654, 10.282], [1.734, 5.038, 12.017], [4.855, 8.64, 12.026], [5.361, 1.386, 12.037], [1.17, 2.152, 12.222], [2.342, 7.824, 12.27], [4.224, 5.888, 12.317], [0.527, 9.646, 12.318], [3.604, 3.278, 12.337], [6.065, 4.113, 12.346], [6.686, 6.855, 12.348], [2.985, 0.322, 12.388], [5.721, 9.994, 14.298], [6.393, 2.501, 14.306], [2.686, 6.265, 14.335], [2.049, 3.541, 14.336], [5.16, 7.219, 14.357], [3.319, 8.941, 14.372], [3.923, 1.717, 14.366], [0.831, 8.128, 14.378], [0.248, 5.364, 14.388], [1.465, 0.719, 14.388], [4.537, 4.409, 14.405], [4.178, 5.97, 16.516], [1.717, 5.043, 16.52], [6.03, 4.083, 16.516], [4.796, 8.72, 16.517], [2.321, 7.793, 16.524], [6.632, 6.88, 16.527], [5.399, 1.349, 16.501], [2.952, 0.397, 16.505], [0.464, 9.659, 16.51], [3.541, 3.191, 16.523], [1.098, 2.257, 16.509], [2.683, 6.277, 18.662], [0.221, 5.348, 18.656], [4.529, 4.43, 18.649], [3.301, 9.032, 18.655], [0.833, 8.13, 18.66], [5.144, 7.19, 18.664], [3.907, 1.655, 18.654], [1.453, 0.721, 18.648], [5.754, 9.974, 18.656], [2.059, 3.504, 18.661], [6.372, 2.565, 18.653], [4.171, 5.958, 20.811], [1.711, 5.037, 20.803], [6.019, 4.107, 20.795], [4.789, 8.719, 20.807], [2.324, 7.809, 20.808], [6.638, 6.875, 20.8], [5.394, 1.337, 20.803], [2.939, 0.398, 20.799], [0.474, 9.654, 20.804], [3.556, 3.187, 20.789], [1.096, 2.246, 20.799], [2.668, 6.286, 22.951], [0.216, 5.342, 22.95], [4.522, 4.42, 22.932], [3.302, 9.02, 22.964], [0.834, 8.132, 22.952], [5.162, 7.195, 22.945], [3.899, 1.655, 22.94], [1.458, 0.711, 22.946], [5.748, 9.963, 22.949], [2.068, 3.505, 22.922], [6.371, 2.576, 22.924]]}, "structure_relaxed_in_r2scan": {"lattice_angstrom": [[6.769, 0.0, 0.0], [0.0, 10.154, 0.0], [-3.021, -1.559, 38.278]], "species": ["Ru", "Ru", "Ru", "Ru", "Ru", "Ru", "Ru", "Ru", "Ru", "Ru", "Ru", "Ru", "Ru", "Ru", "Ru", "Ru", "Ru", "Ru", "Ru", "Ru", "Ru", "Ru", "As", "As", "As", "As", "As", "As", "B", "B", "B", "B", "B", "B", "As", "As", "As", "As", "As", "As", "B", "B", "B", "B", "B", "B", "As", "As", "As", "As", "As", "As", "B", "B", "B", "B", "B", "B", "As", "As", "As", "As", "As", "As", "B", "B", "B", "B", "B", "B", "As", "As", "As", "As", "As", "As", "B", "B", "B", "B", "B", "B", "As", "As", "As", "As", "As", "As", "B", "B", "B", "B", "B", "B", "As", "As", "As", "As", "As", "As", "B", "B", "B", "B", "B", "B", "As", "As", "As", "As", "As", "As", "B", "B", "B", "B", "B", "B", "As", "As", "As", "As", "As", "As", "Ru", "Ru", "Ru", "Ru", "Ru", "Ru", "Ru", "Ru", "Ru", "Ru", "Ru", "Ru", "Ru", "Ru", "Ru", "Ru", "Ru", "Ru", "Ru", "Ru", "Ru", "Ru", "Ru", "Ru", "Ru", "Ru", "Ru", "Ru", "Ru", "Ru", "Ru", "Ru", "Ru", "Ru", "Ru", "Ru", "Ru", "Ru", "Ru", "Ru", "Ru", "Ru", "Ru", "Ru", "Ru", "Ru", "Ru", "Ru", "Ru", "Ru", "Ru", "Ru", "Ru", "Ru", "Ru", "Ru", "Ru", "Ru", "Ru", "Ru", "Ru", "Ru", "Ru", "Ru", "Ru", "Ru"], "cartesian_positions_angstrom": [[0.406, 7.535, -13.211], [4.111, 3.809, -13.216], [1.603, 2.944, -13.216], [3.478, 1.088, -13.19], [6.562, 4.761, -13.226], [2.252, 5.663, -13.202], [4.689, 6.586, -13.182], [5.968, 1.939, -13.199], [2.892, 8.429, -13.207], [1.02, 0.101, -13.126], [5.296, 9.417, -13.15], [1.975, 1.477, -11.188], [1.403, 8.6, -11.159], [5.073, 4.984, -11.187], [5.691, 7.883, -11.176], [4.455, 2.296, -11.158], [0.721, 5.992, -11.154], [2.644, 4.152, -11.159], [3.809, 9.822, -10.879], [6.387, 0.307, -10.866], [0.17, 3.282, -10.827], [3.272, 6.835, -10.847], [3.487, 1.46, -9.033], [6.652, 8.703, -9.029], [0.051, 4.99, -9.012], [3.332, 5.17, -9.015], [3.358, 8.407, -8.965], [0.012, 1.745, -8.947], [5.078, 5.073, -7.85], [1.635, 8.494, -7.827], [1.745, 1.656, -7.82], [5.102, 1.674, -7.742], [1.69, 5.075, -7.759], [5.032, 8.474, -7.746], [5.086, 6.759, -6.608], [5.066, 3.392, -6.605], [1.653, 6.785, -6.608], [1.733, 3.367, -6.606], [1.692, -0.002, -6.583], [5.074, -0.003, -6.541], [3.376, 0.004, -5.367], [3.394, 3.386, -5.381], [3.373, 6.778, -5.415], [0.005, -0.007, -5.369], [0.012, 3.376, -5.414], [-0.01, 6.768, -5.384], [3.385, 1.698, -4.182], [3.38, 5.084, -4.199], [3.384, 8.458, -4.192], [0.001, 1.693, -4.193], [0.005, 5.07, -4.2], [0.0, 8.455, -4.183], [5.077, 8.461, -2.992], [5.077, 1.692, -2.992], [5.077, 5.077, -2.992], [1.692, 8.461, -2.992], [1.692, 1.692, -2.992], [1.692, 5.077, -2.992], [5.077, 0.0, -1.795], [5.077, 3.384, -1.795], [5.077, 6.769, -1.795], [1.692, 0.0, -1.795], [1.692, 3.384, -1.795], [1.692, 6.769, -1.795], [0.0, 6.769, -0.598], [0.0, 0.0, -0.598], [0.0, 3.384, -0.598], [3.384, 6.769, -0.598], [3.384, 0.0, -0.598], [3.384, 3.384, -0.598], [0.0, 8.461, 0.598], [0.0, 1.692, 0.598], [0.0, 5.077, 0.598], [3.384, 8.461, 0.598], [3.384, 1.692, 0.598], [3.384, 5.077, 0.598], [1.692, 5.077, 1.795], [1.692, 8.461, 1.795], [1.692, 1.692, 1.795], [5.077, 5.077, 1.795], [5.077, 8.461, 1.795], [5.077, 1.692, 1.795], [1.692, 6.769, 2.992], [1.692, 0.0, 2.992], [1.692, 3.384, 2.992], [5.077, 6.769, 2.992], [5.077, 0.0, 2.992], [5.077, 3.384, 2.992], [3.382, 3.389, 4.192], [3.384, 6.77, 4.188], [3.386, -0.003, 4.19], [0.002, 3.384, 4.189], [0.003, 6.766, 4.193], [-0.001, 0.003, 4.189], [3.382, 5.085, 5.392], [3.384, 8.456, 5.39], [3.384, 1.692, 5.379], [0.006, 5.068, 5.392], [-0.002, 8.464, 5.382], [0.001, 1.696, 5.389], [5.08, 5.077, 6.579], [1.685, 8.464, 6.578], [5.069, 1.699, 6.579], [1.701, 1.689, 6.581], [5.081, 8.457, 6.585], [1.694, 5.076, 6.606], [5.07, 0.006, 7.772], [5.074, 6.759, 7.784], [1.691, 10.15, 7.778], [1.659, 6.787, 7.794], [5.089, 3.391, 7.78], [1.731, 3.365, 7.798], [3.368, 6.771, 8.935], [0.021, 3.383, 8.944], [6.769, 0.02, 8.959], [3.373, 10.136, 8.986], [3.435, 3.38, 9.042], [6.736, 6.778, 9.053], [0.032, 1.712, 10.137], [3.364, 8.425, 10.148], [3.316, 5.124, 10.179], [0.082, 5.03, 10.197], [6.582, 8.53, 10.235], [3.554, 1.642, 10.264], [1.717, 5.034, 12.041], [4.849, 8.654, 12.069], [5.361, 1.407, 12.061], [1.118, 2.177, 12.293], [2.339, 7.88, 12.303], [4.184, 5.892, 12.351], [0.5, 9.639, 12.364], [3.568, 3.234, 12.361], [6.036, 4.154, 12.356], [6.675, 6.852, 12.366], [2.962, 0.388, 12.377], [5.744, 10.002, 14.342], [6.385, 2.557, 14.356], [2.685, 6.287, 14.371], [2.058, 3.518, 14.367], [5.146, 7.2, 14.367], [3.324, 9.002, 14.4], [3.921, 1.666, 14.394], [0.83, 8.113, 14.398], [0.236, 5.338, 14.407], [1.461, 0.72, 14.409], [4.526, 4.407, 14.41], [4.158, 5.971, 16.534], [1.704, 5.047, 16.505], [6.009, 4.108, 16.535], [4.792, 8.739, 16.519], [2.312, 7.814, 16.53], [6.612, 6.87, 16.525], [5.39, 1.353, 16.5], [2.93, 0.408, 16.527], [0.457, 9.667, 16.524], [3.53, 3.19, 16.527], [1.083, 2.266, 16.53], [2.678, 6.29, 18.663], [0.223, 5.363, 18.672], [4.523, 4.439, 18.649], [3.302, 9.049, 18.669], [0.832, 8.135, 18.663], [5.134, 7.201, 18.677], [3.909, 1.67, 18.67], [1.445, 0.738, 18.662], [5.756, 9.991, 18.666], [2.058, 3.519, 18.673], [6.371, 2.586, 18.661], [4.152, 5.967, 20.813], [1.688, 5.038, 20.797], [5.993, 4.124, 20.81], [4.77, 8.72, 20.806], [2.299, 7.821, 20.819], [6.612, 6.879, 20.805], [5.372, 1.348, 20.804], [2.914, 0.408, 20.811], [0.458, 9.662, 20.809], [3.536, 3.199, 20.798], [1.078, 2.258, 20.807], [2.659, 6.301, 22.94], [0.212, 5.345, 22.97], [4.513, 4.447, 22.94], [3.293, 9.027, 22.968], [0.82, 8.142, 22.96], [5.139, 7.204, 22.96], [3.889, 1.655, 22.96], [1.439, 0.725, 22.952], [5.738, 9.976, 22.937], [2.056, 3.517, 22.942], [6.36, 2.594, 22.924]]}}], "notes_on_the_results": {"notes": ["in cells 1 and 2 the two interfaces together are rich in the semiconductor's anions, as the search could choose among a face's endings and add atoms; a real contact with fewer to draw on could have another barrier", "the search could add or remove atoms at the chemical potentials given, as if from a reservoir, and the interface energy includes what that gained; had the two crystals been their only source, with pure elements left over, the same cells would give 1.38 J/m², or less if those elements reacted in turn"]}, "run_times": ["structure search with the learned potential PET-MAD, 3 runs (182 to 190 atoms): 666 to 1,010 s each on 16 vCPUs (AMD EPYC, Intel Xeon).", "r²SCAN relaxation in our DFT code, 2 runs (182 to 190 atoms): 346 to 501 s each on 16 vCPUs (AMD EPYC).", "r²SCAN single point in our DFT code (182 atoms): 450 s on 60 vCPUs (AMD EPYC).", "r²SCAN single point in our DFT code (190 atoms): 227 s on 60 vCPUs (Intel Xeon)."]}